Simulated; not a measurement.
{"material": "amorphous Y₀.₈Al₀.₂O₁.₅ on GaAs", "family": "amorphous insulators on silicon, germanium and other cubic channels", "design": {"channel": "GaAs", "host": "Y", "guest": "Al", "share": 0.2, "nitrogen": 0}, "what": "one cell of amorphous Y₀.₈Al₀.₂O₁.₅", "formula": "Al8Y32O60", "method": "Quenched from the melt with the learned potential PET-MAD, which also gave the vibrations, and relaxed with its cell in r²SCAN (our DFT code). The gap with vibrations is from one snapshot, so its difference from the gap at rest is noisy. A gap is at Γ. It passes over one filled level for every 20 anions, and up to as many empty ones that are spread over fewer than ten atoms. The optical permittivity is from r²SCAN in VASP.", "check_against_measurements": {"summary": "This method failed its check, against internal photoemission from one group on 12 channels and photoemission from seven groups on silicon. Between channels, a change in the insulator's conduction edge over the channel's valence edge was 0.68 eV off (root mean square), where 0.5 was allowed and predicting no change gives 0.70. A change of insulator was 0.69 eV off for electrons, against 0.64, and 0.87 for holes, against 0.92. Without silica, both were about twice as far off as predicting no change. Against internal photoemission, the conduction edges of insulators other than silica lay 0.5 eV too low on silicon, on average, and 0.5 eV too high on germanium. Barriers for holes were 0.7 eV too high on average, and Al₂O₃'s and HfO₂'s on silicon 0.9 to 2.3 eV too high. Nine of the alloy channels weren't compared, SiGe among them. The channel's gap, which the barrier for electrons subtracts, is unchecked, as are the density, the permittivity and the bonds.", "properties": {}}, "caveats": ["By our own rule, a cell is partly crystallised if its cations' strongest Bragg peak is over half a perfect crystal's. Glassy ones have 0.15 to 0.4 of it, and some lie between.", "The hybrid's gaps of these glasses can miss those of real films by about 2 eV either way. Silica's is 9.9 eV against a measured 8.9 (Afanas'ev and Stesmans, 2000)."], "quench_ps": 13.8, "partly_crystallised": false, "density_g_cm3": 4.801, "optical_permittivity_zz": 3.647, "gap_ev": {"r2scan": 4.293, "hse06": 5.306, "dielectric_dependent_pbe0": 6.263, "dielectric_dependent_pbe0_with_vibrations": 6.192}, "cations": {"Al": {"anions_around": 4.0, "median_bond_angstrom": 1.763}, "Y": {"anions_around": 6.75, "median_bond_angstrom": 2.315}}, "largest_force_left_ev_angstrom": 0.042, "structure_from_learned_potential": {"lattice_angstrom": [[11.287, 0.0, 0.0], [0.0, 11.287, 0.0], [0.0, 0.0, 11.287]], "sites_fractional": [["Al", 0.4005, 0.9076, 0.9818], ["Y", 0.4038, 0.9432, 0.4316], ["Al", 0.0497, 0.5532, 0.7839], ["Y", 0.6063, 0.463, 0.6408], ["Y", 0.9141, 0.1988, 0.5742], ["O", 0.7465, 0.2848, 0.2158], ["O", 0.1188, 0.8698, 0.9869], ["Y", 0.309, 0.5712, 0.4966], ["O", 0.4631, 0.284, 0.9691], ["O", 0.4971, 0.5963, 0.5319], ["O", 0.0048, 0.0394, 0.2378], ["O", 0.1219, 0.6767, 0.8483], ["O", 0.9069, 0.6969, 0.0075], ["Y", 0.629, 0.3597, 0.0769], ["O", 0.3483, 0.9813, 0.1112], ["O", 0.5534, 0.9593, 0.3171], ["O", 0.0163, 0.292, 0.2166], ["O", 0.4813, 0.4958, 0.1112], ["Y", 0.3632, 0.177, 0.092], ["O", 0.5157, 0.7158, 0.2733], ["Y", 0.8875, 0.887, 0.3016], ["O", 0.056, 0.0657, 0.5116], ["Al", 0.1326, 0.767, 0.3493], ["O", 0.3898, 0.4983, 0.3158], ["Y", 0.7501, 0.6268, 0.8802], ["O", 0.53, 0.8272, 0.5571], ["Y", 0.917, 0.6345, 0.5442], ["Y", 0.9626, 0.9126, 0.5967], ["O", 0.2431, 0.8729, 0.3327], ["O", 0.9049, 0.0332, 0.9491], ["O", 0.0719, 0.5405, 0.6275], ["O", 0.9666, 0.2734, 0.97], ["O", 0.3413, 0.9918, 0.8629], ["Y", 0.6966, 0.0265, 0.9185], ["O", 0.8947, 0.7609, 0.7012], ["Y", 0.8334, 0.3348, 0.8379], ["Y", 0.0969, 0.1724, 0.3407], ["Y", 0.1606, 0.9539, 0.1471], ["O", 0.6098, 0.6763, 0.734], ["O", 0.7705, 0.1825, 0.438], ["Y", 0.6489, 0.1656, 0.6015], ["O", 0.8992, 0.5199, 0.811], ["O", 0.7698, 0.3155, 0.6489], ["O", 0.7628, 0.756, 0.2458], ["O", 0.5524, 0.932, 0.0057], ["Y", 0.3142, 0.5795, 0.8738], ["Y", 0.068, 0.455, 0.3278], ["Y", 0.4103, 0.2817, 0.4102], ["O", 0.7272, 0.2157, 0.9723], ["O", 0.7473, 0.8418, 0.8697], ["Y", 0.1534, 0.3512, 0.6555], ["O", 0.903, 0.5295, 0.3651], ["O", 0.2695, 0.1253, 0.4199], ["Y", 0.6493, 0.7004, 0.424], ["O", 0.4255, 0.4679, 0.7728], ["O", 0.9988, 0.249, 0.7369], ["O", 0.7904, 0.8241, 0.4871], ["O", 0.5816, 0.3429, 0.4818], ["O", 0.1721, 0.6186, 0.3701], ["Y", 0.6098, 0.8578, 0.1746], ["Y", 0.6467, 0.127, 0.2997], ["Y", 0.8413, 0.5921, 0.1738], ["O", 0.7575, 0.0085, 0.1869], ["O", 0.6613, 0.5245, 0.2893], ["O", 0.6478, 0.4258, 0.842], ["O", 0.2805, 0.3904, 0.513], ["Al", 0.5056, 0.3516, 0.8372], ["Y", 0.8815, 0.1696, 0.1148], ["Y", 0.4127, 0.0868, 0.7153], ["Y", 0.1111, 0.3618, 0.0527], ["O", 0.2925, 0.9548, 0.6072], ["O", 0.0389, 0.3111, 0.4709], ["O", 0.2325, 0.1734, 0.6789], ["O", 0.2624, 0.3292, 0.194], ["O", 0.1528, 0.4428, 0.8386], ["O", 0.247, 0.5331, 0.06], ["O", 0.4924, 0.2271, 0.2331], ["O", 0.818, 0.0339, 0.6417], ["O", 0.0246, 0.52, 0.1448], ["Y", 0.7523, 0.3905, 0.3956], ["Al", 0.3379, 0.464, 0.1674], ["Al", 0.4836, 0.7052, 0.6459], ["Y", 0.0983, 0.6776, 0.0543], ["O", 0.049, 0.7882, 0.2157], ["O", 0.7353, 0.5177, 0.0391], ["O", 0.4887, 0.1111, 0.5069], ["O", 0.3328, 0.694, 0.6852], ["O", 0.068, 0.9498, 0.7567], ["O", 0.5167, 0.2541, 0.7186], ["Y", 0.0654, 0.1196, 0.8713], ["Al", 0.5182, 0.5645, 0.2475], ["O", 0.6006, 0.0216, 0.7449], ["Al", 0.2054, 0.0758, 0.5595], ["Y", 0.9428, 0.8487, 0.8866], ["Y", 0.6981, 0.8608, 0.6762], ["Y", 0.2323, 0.844, 0.7877], ["O", 0.3517, 0.7651, 0.9378], ["O", 0.174, 0.1547, 0.0345], ["O", 0.0192, 0.7941, 0.4527], ["O", 0.7407, 0.5558, 0.5334]]}, "structure_after_r2scan": {"lattice_angstrom": [[11.391, 0.057, -0.074], [0.057, 11.476, 0.175], [-0.074, 0.175, 10.642]], "sites_fractional": [["Al", 0.4024, 0.9208, 0.0172], ["Y", 0.4066, 0.9553, 0.4173], ["Al", 0.0507, 0.5629, 0.7794], ["Y", 0.6173, 0.4711, 0.6182], ["Y", 0.9081, 0.1898, 0.5866], ["O", 0.7474, 0.2567, 0.1964], ["O", 0.1273, 0.8629, 0.9989], ["Y", 0.2911, 0.5612, 0.5535], ["O", 0.4099, 0.2491, 0.9087], ["O", 0.4808, 0.5984, 0.5437], ["O", 0.0071, 0.0344, 0.2618], ["O", 0.1166, 0.6847, 0.8433], ["O", 0.9172, 0.6864, 0.0049], ["Y", 0.6376, 0.3543, 0.0534], ["O", 0.3539, 0.9794, 0.1618], ["O", 0.5719, 0.9174, 0.3031], ["O", 0.0098, 0.2979, 0.2375], ["O", 0.4837, 0.4908, 0.0714], ["Y", 0.3585, 0.1665, 0.0863], ["O", 0.551, 0.6958, 0.2187], ["Y", 0.8914, 0.8787, 0.302], ["O", 0.0615, 0.063, 0.5284], ["Al", 0.1341, 0.759, 0.371], ["O", 0.4219, 0.482, 0.299], ["Y", 0.7684, 0.65, 0.8629], ["O", 0.5268, 0.8346, 0.5496], ["Y", 0.9036, 0.6275, 0.5511], ["Y", 0.9573, 0.9124, 0.6033], ["O", 0.2361, 0.871, 0.3645], ["O", 0.9147, 0.0344, 0.958], ["O", 0.0904, 0.5407, 0.6196], ["O", 0.973, 0.2592, 0.9852], ["O", 0.3136, 0.005, 0.9091], ["Y", 0.7138, 0.0488, 0.9057], ["O", 0.8679, 0.7772, 0.7205], ["Y", 0.8685, 0.356, 0.8443], ["Y", 0.1057, 0.1732, 0.3515], ["Y", 0.1634, 0.9491, 0.1705], ["O", 0.6023, 0.7029, 0.7552], ["O", 0.7688, 0.1705, 0.4357], ["Y", 0.6364, 0.181, 0.5928], ["O", 0.8928, 0.5463, 0.7513], ["O", 0.7696, 0.3247, 0.6491], ["O", 0.7806, 0.7422, 0.2394], ["O", 0.5436, 0.9848, 0.009], ["Y", 0.3933, 0.59, 0.8963], ["Y", 0.0819, 0.4542, 0.3616], ["Y", 0.4151, 0.2929, 0.3999], ["O", 0.7247, 0.2346, 0.9276], ["O", 0.7391, 0.8485, 0.9188], ["Y", 0.1492, 0.3454, 0.67], ["O", 0.902, 0.5141, 0.3782], ["O", 0.2782, 0.1251, 0.4362], ["Y", 0.6366, 0.7429, 0.4012], ["O", 0.311, 0.4492, 0.7509], ["O", 0.9998, 0.2395, 0.7479], ["O", 0.7853, 0.8587, 0.4822], ["O", 0.5964, 0.3531, 0.4606], ["O", 0.187, 0.6179, 0.3865], ["Y", 0.6448, 0.848, 0.1228], ["Y", 0.6387, 0.1044, 0.2857], ["Y", 0.8523, 0.5755, 0.1664], ["O", 0.7686, 0.9956, 0.1712], ["O", 0.6806, 0.4831, 0.2275], ["O", 0.5388, 0.4605, 0.8179], ["O", 0.2573, 0.3872, 0.4869], ["Al", 0.4311, 0.3553, 0.7881], ["Y", 0.8972, 0.1543, 0.1303], ["Y", 0.4068, 0.0983, 0.7629], ["Y", 0.1073, 0.3631, 0.0638], ["O", 0.3122, 0.963, 0.6344], ["O", 0.0346, 0.3019, 0.4907], ["O", 0.2234, 0.1674, 0.7074], ["O", 0.2734, 0.326, 0.1897], ["O", 0.0764, 0.433, 0.863], ["O", 0.2593, 0.5342, 0.0463], ["O", 0.5022, 0.2297, 0.2037], ["O", 0.816, 0.0331, 0.6815], ["O", 0.0397, 0.5192, 0.1602], ["Y", 0.7676, 0.362, 0.3668], ["Al", 0.3491, 0.456, 0.1559], ["Al", 0.4849, 0.7156, 0.6467], ["Y", 0.1139, 0.6706, 0.0582], ["O", 0.0563, 0.7833, 0.2258], ["O", 0.7727, 0.4862, 0.9856], ["O", 0.5173, 0.1148, 0.4496], ["O", 0.3461, 0.7012, 0.7141], ["O", 0.0713, 0.9437, 0.7642], ["O", 0.4745, 0.2704, 0.6622], ["Y", 0.0799, 0.1115, 0.8828], ["Al", 0.5408, 0.5474, 0.2183], ["O", 0.5892, 0.0373, 0.7368], ["Al", 0.2106, 0.0703, 0.581], ["Y", 0.946, 0.8557, 0.9041], ["Y", 0.6887, 0.8768, 0.6739], ["Y", 0.2376, 0.8432, 0.8095], ["O", 0.3779, 0.7776, 0.9665], ["O", 0.1634, 0.1386, 0.0785], ["O", 0.0131, 0.7803, 0.4713], ["O", 0.7211, 0.6022, 0.5249]]}, "run_times": ["r²SCAN and HSE06 on the channel's crystal in our DFT code (8 atoms): 46 s on 16 vCPUs (Intel Xeon).", "melt, quench and vibrations of the glass with PET-MAD, 6 runs (100 atoms): 1,628 to 1,835 s each on 4 vCPUs (AMD EPYC, Intel Xeon).", "r²SCAN relaxation of the glass in our DFT code, 6 runs (100 atoms): 88 to 340 s each on 16 vCPUs (AMD EPYC, Intel Xeon).", "levels of the glass in our DFT code, once with HSE06 and twice with dielectric-dependent PBE0, 6 runs (100 atoms): 212 to 380 s each on 16 vCPUs (AMD EPYC, Intel Xeon).", "melt and quench of the insulator on the channel with PET-MAD, 10 runs (225 atoms): 539 to 1,290 s each on 16 vCPUs (AMD EPYC, Intel Xeon).", "r²SCAN relaxation of the stack in our DFT code, 10 runs (225 atoms): 206 to 502 s each on 16 vCPUs (AMD EPYC, Intel Xeon)."]}